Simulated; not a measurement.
{"formula": "K7AuH5", "space_group": "Cmcm", "property": "plasma frequency and Fermi velocity", "method": {"name": "r²SCAN+rVV10", "program": "The DFT code and BoltzTraP2 26.3.1", "known_error": "In our tests on 28 metals, its plasma frequencies missed the measured ones by 13% in the median and were mostly too high, most of all in the magnets Fe and FeSn, at 1.7 and 2.6 times the measured."}, "notes": ["BoltzTraP2 interpolated the bands from 172 irreducible k-points. The sums over the Fermi surface are at 300 K, without spin–orbit coupling. The plasma frequency is Drude's, unscreened. All electrons are taken to have one mean free path λ, which isn't calculated. Correlations that make electrons heavier are left out."], "values": {"plasma_frequency_eV": 1.75, "rms_fermi_velocity_1e5_m_per_s": 3.13, "resistivity_times_mean_free_path_1e-16_ohm_m2": 54.6, "lowest_plasma_frequency_eV": 0.48, "highest_plasma_frequency_eV": 2.23, "resistivity_times_mean_free_path_along_best_axis_1e-16_ohm_m2": 31.6, "resistivity_times_mean_free_path_along_worst_axis_1e-16_ohm_m2": 460}, "structure": {"cell": {"a": 4.055, "b": 13.33, "c": 24.941}, "sites": [["K", "4c", 0, 0.4801, 0.25], ["K", "8f", 0, 0.0904, 0.6043], ["K", "8f", 0, 0.177, 0.1633], ["K", "8f", 0, 0.365, 0.5317], ["Au", "4c", 0, 0.7866, 0.25], ["H", "4a", 0, 0, 0], ["H", "8f", 0, 0.2729, 0.0675], ["H", "8f", 0, 0.4574, 0.6328]], "relaxed_in": "r²SCAN+rVV10", "starting_structure": "a calculated one from the Alexandria database"}, "ground_state": {"method": "r²SCAN+rVV10", "program": "dft", "energy_above_hull_meV_per_atom": 56, "magnetic_order": "none"}, "notes_on_the_results": {"notes": ["The plasma frequency is 2.23 eV along a, 1.99 along b and 0.48 along c, with a root mean square of 1.75. On their own k-mesh, these sums have 0.31 states per eV and atom at the Fermi level.", "The resistivity times λ is 31.6 × 10⁻¹⁶ Ω m² along a, 47.2 along b and 460 along c, with a harmonic mean of 54.6.", "The remaining notes are on the crystal's structure and ground state.", "The ground state's Fermi level lies about 0.7 eV above a gap of about 2.3 eV, with 2 electrons between them for every 26 atoms."]}, "run_times": {"this_property": ["r²SCAN+rVV10 single point with band energies, 5 runs (26 atoms, 80 k-points): from 24 s (bands at 44 k-points) to 89 s (bands at 320 k-points) on 16 vCPUs (Intel Xeon), summing to 4.7 min.", "BoltzTraP2, band interpolation and Boltzmann transport, 3 runs (26 atoms, 4 bands): from 2 s (44 irreducible k-points) to 3 s (172 irreducible k-points) on 4 vCPUs (Intel Xeon), summing to 7 s.", "Together these used 75 vCPU-minutes."]}}